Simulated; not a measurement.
{"formula": "K2NaInH6", "space_group": "Fm-3m", "property": "refractive index and optical absorption", "method": {"name": "r²SCAN by independent particles, moved to HSE06's gap, without excitons, local fields, phonons or spin–orbit coupling", "program": "dft", "known_error": "In our tests on 54 crystals with direct gaps over 1.2 eV, it missed the refractive index measured below the gap by 3% on average, while Abbe numbers were about a quarter too high, and absorption near the edge was often only half the measured."}, "notes": ["The onsets share the error of HSE06's gap. In our tests on 150 semiconductors to which it gave 1 to 4 eV, HSE06 missed the measured gap by 0.3 eV on average, and was up to about 1 eV too narrow in ionic ones.", "The remaining notes are on the crystal's structure and ground state.", "The gap in r²SCAN is typically 20 to 30% too narrow, by our tests."], "caution": "Some of these results are doubtful; see the notes after them.", "structure": {"cell": {"a": 8.389}, "sites": [["K", "8c", 0.25, 0.25, 0.25], ["Na", "4a", 0, 0, 0], ["In", "4b", 0.5, 0.5, 0.5], ["H", "24e", 0.2676, 0, 0]], "relaxed_in": "r²SCAN", "starting_structure": "a calculated one from the Alexandria database"}, "values": {"refractive_index_at_long_wavelengths": 1.81, "electronic_permittivity": 3.27, "refractive_index_at_589_nm": 1.86, "abbe_number": null, "onset_of_direct_absorption_at_1_per_μm_eV": 4.41, "onset_above_band_gap_eV": 2.2, "onset_of_direct_absorption_at_10_per_μm_eV": 5.42, "direct_absorption_at_589_nm_per_μm": 0, "efficiency_of_an_ideal_solar_cell_0.5_μm_thick_by_direct_absorption_percent": 0.6}, "ground_state": {"method": "r²SCAN", "program": "dft", "energy_above_hull_meV_per_atom": 16, "magnetic_order": "none"}, "notes_on_the_results": {"notes": ["Every transition is moved up by 0.50 eV, which makes the least direct gap 2.63 eV, as in HSE06. The band gap in HSE06 is 2.21 eV, and without phonons nothing is absorbed between the two.", "The transition across r²SCAN's least direct gap, at Γ, is forbidden or nearly so: its Kane energy 2|p|²/m is under 0.01 eV. The first transition at that point whose mean Kane energy is 1 eV or more lies 2.54 eV higher.", "Direct absorption that is under 1 per μm, but can still matter in a thick piece, begins at the least direct gap of 2.63 eV.", "Up to 10 eV, the mean ε₂, smoothed by 0.1 eV, has peaks of 9.0 at 6.2 eV and 2.7 at 9.1 eV.", "The index rises by 0.0431 from 656 to 486 nm, for an Abbe number of 20.1, which doesn't count, since the crystal absorbs at or near those wavelengths.", "Sunlight (AM1.5G) offers 10.4 mA/cm² above the band gap of 2.21 eV, of which a film 500 nm thick on a mirror, with no reflection at its front, absorbs 0.4 by direct transitions. With only the radiative loss of a perfect absorber with that gap, a film's efficiency would be 0.6%. With so indirect a gap a real film also absorbs with a phonon's help, as silicon does, and could be far more efficient."]}, "run_times": {"this_property": ["HSE06 single point (10 atoms, 4×4×4 k-mesh): 7 s on 16 vCPUs (Intel Xeon).", "r²SCAN single point with independent-particle optics (10 atoms, 5×5×5 k-mesh, 55 bands, k·p interpolation between the k-points): 18 s on 4 vCPUs (Intel Xeon).", "r²SCAN single point with independent-particle optics (10 atoms, 5×5×5 k-mesh, 1 k-point for the optics, 16 empty bands): 9 s on 4 vCPUs (Intel Xeon).", "Together these used 3.7 vCPU-minutes."]}}